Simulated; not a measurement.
{"formula": "MnP2O7", "space_group": "P6_3/m", "property": "effective masses", "method": {"name": "r²SCAN+U without spin–orbit coupling or phonons, as the bare bands' conductivity masses, averaged over each edge's carriers at 300 K", "program": "The DFT code and BoltzTraP2 26.3.1"}, "notes": ["A carrier's mass is the harmonic mean over directions.", "The distance to the next band is the least at one k-point, among the states within 0.1 eV of the edge.", "A density-of-states mass is that of one band with both spins which would hold as many carriers.", "The moments are held in their order, which a real crystal may have lost at 300 K. Another order, even of nearly the same energy, can halve or double a heavy mass.", "These masses can depend strongly on the U, and with the same U two codes differed by a quarter in one of our tests. Real carriers in such a crystal may hop as small polarons, which are left out.", "The remaining notes are on the crystal's structure and ground state.", "In our tests on oxides, the gap in r²SCAN with a U missed measured ones by 0.5 eV on average, and was about as often too wide as too narrow.", "r²SCAN+U can choose the wrong magnetic order, or give one to a crystal that really has none."], "caution": "Some of these results are doubtful; see the notes after them.", "structure": {"cell": {"a": 4.795, "c": 12.298}, "sites": [["Mn", "2b", 0, 0, 0], ["P", "4f", "1/3", "2/3", 0.1225], ["O", "2c", "1/3", "2/3", 0.25], ["O", "12i", 0.0527, 0.3409, 0.0897]], "relaxed_in": "r²SCAN+U (U = 1.7 eV on Mn)", "starting_structure": "a calculated one from the Materials Project"}, "values": {"electron_mass_mₑ": 4.9, "electron_masses_by_direction_mₑ": {"in the ab plane": 11, "along c": 2.3}, "electron_density_of_states_mass_mₑ": 9.6, "effective_density_of_conduction_states_at_300_K_per_cm3": 7.4e+20, "conduction_bottom_at": "M", "distance_to_the_next_conduction_band_of_its_spin_eV": 0.0, "distance_to_the_conduction_bottom_of_the_other_spin_eV": 0.82, "hole_mass_mₑ": 4.8, "hole_masses_by_direction_mₑ": {"in the ab plane": 4.8, "along c": 4.7}, "hole_density_of_states_mass_mₑ": 6.2, "effective_density_of_valence_states_at_300_K_per_cm3": 3.9e+20, "valence_top_at": "H", "distance_to_the_next_valence_band_of_its_spin_eV": 0.0, "distance_to_the_valence_top_of_the_other_spin_eV": 0.1}, "ground_state": {"method": "r²SCAN+U", "program": "dft", "energy_above_hull_meV_per_atom": 9, "magnetic_order": "ferromagnetic", "kind_of_order_is_decided_in_this_method": false}, "notes_on_the_results": {"notes": ["Two bands of one spin meet at the valence top, to within 5 meV.", "The remaining notes are on the crystal's structure and ground state.", "The crystal lies 9 meV per atom above another structure of this formula, one from the Materials Project in space group P-1.", "The magnetic order is undecided, since the lowest states are too close to rank with confidence.", "The gap depends on the order: in r²SCAN+U and on the same k-points, another state, with opposed spins and no net moment, has a gap that is 0.08 eV wider."], "on_the_method": {"known_error": "We have no test on magnets or on bands as narrow as its electrons' and holes', whose masses depend strongly on the functional and the U, and whose real carriers often hop as small polarons."}}, "run_times": {"this_property": ["r²SCAN+U single point with band energies, 6 runs (20 atoms, 256 k-points, spin-polarised): from 18 s (bands at 2 k-points) to 56 s (bands at 320 k-points) on 16 vCPUs (Intel Xeon), summing to 3.7 min.", "BoltzTraP2, band interpolation and Boltzmann transport (20 atoms, 18 bands, 510 irreducible k-points): 14 s on 4 vCPUs (AMD EPYC).", "Together these used 60 vCPU-minutes."]}}